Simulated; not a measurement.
{"fragment": "SiN(CH3)2", "formula": "SiC2H6N", "face": "W(110)", "about": "Part of a network of reactions for the thermal atomic layer deposition of W on itself. The slab was cut from the crystal at rev-vdW-DF2's lattice (a = 3.172 Å), and is 6.7 Å thick, with its lowest 50% of atoms held. In rev-vdW-DF2's tests of this slab with Cl, CO and an adatom, a finer k-mesh than the energies' moved an energy of adsorption by up to 0.04 eV (2.1%), a wider cell (where the site was the same) by 0.010 eV (0.5%), and more held layers by 0.02 eV (0.8%), where the percentages are of those energies' mean size.", "method": "Plane-wave PAW DFT. rev-vdW-DF2 made the structures and vibrations, from starts that learned potentials proposed, and r²SCAN+rVV10, optB88-vdW and RPBE are single points on those structures. optB88-vdW is close kin to rev-vdW-DF2, so their agreement shows little, and RPBE has no dispersion, so it binds large fragments too weakly. A star marks what is adsorbed. Each fragment is alone in its cell on a clean face, where a film that grows is crowded and rough. Energies are electronic, with no zero-point energy unless they say so. The slab is W64, with its lowest 32 atoms held, in a cell of 1.14 nm² by 25 Å, with a dipole correction. Its k-mesh is 3×3 for structures and 3×3 for energies, which are extrapolated from a Gaussian smearing of 0.2 eV. Each energy had a search for lower electronic states. rev-vdW-DF2's also tested for a magnet, and the other methods have spin only where it found one. Free molecules and solids were relaxed in rev-vdW-DF2 too, in cells and meshes of their own, and each method has one cutoff for them and the slab. Atoms count as bonded within 1.22 times the sum of their covalent radii plus 0.1 Å, and hollows of different stacking aren't told apart. Wavenumbers are with the slab held still, so by the reduced mass the stretch of a bond to one of its atoms is too low, by up to about half where that atom is much the lighter.", "search": "The learned potential PET-MAD relaxed 112 starts, which were made by docking it at random sites. It then tried 64 changes to the lowest. Another learned potential relaxed 144 more starts. DFT relaxed 4 of the proposed structures.", "known_errors": ["Against 9 binding energies of H, O and small molecules on Ru, Rh and Ir, derived from measurements, the mean absolute error was 0.33 eV (29% of the mean size) in rev-vdW-DF2, 0.49 (43%) in r²SCAN+rVV10, 0.33 (29%) in optB88-vdW and 0.29 (25%) in RPBE. In rev-vdW-DF2, all of them were too strong. RPBE's error is mostly that of NH₃ and two alkanes, which it binds too weakly or not at all. In rev-vdW-DF2, 7 differences between them of over 0.2 eV (0.61 on average) were 25% off, and 100% had the right sign. So rev-vdW-DF2 missed our pass mark (0.2 eV and 25%, with differences under 50% off and 85% right in sign). Trends between faces are barely tested. No measured case had a halogen, a precursor or a large ligand, or was on Mo or a compound.", "A random 75 early fragments were searched again, about three times as hard and from another seed. In rev-vdW-DF2 that found a state over 0.1 eV lower (3% of a mean formation energy) in 6 of them, by at most 0.8 eV. The larger ones among them had had about 50 to 65 starts on PET-MAD, where later ones have 112."], "formation_energy_eV": {"reaction": "2 CH4(g) + NH3(g) + SiH4(g) → SiN(CH3)2* + 4.5 H2(g)", "rev-vdW-DF2": -0.46, "r²SCAN+rVV10": -0.48, "optB88-vdW": -0.39, "RPBE": 0.51, "range": "0.99 eV, 215% of their mean size (0.09 eV without RPBE)", "signs": "differ, but only by RPBE's"}, "in_rev-vdW-DF2": {"bonded": "Si to 4 W", "bonds_to_the_slab_Å": {"Si10–W(s)": [2.46, 2.46, 2.82, 2.83]}, "own_bonds_Å": {"C1–N5": 1.46, "N5–C6": 1.46, "N5–Si10": 1.71}, "bader_charge_e": -0.15, "bader_charges_e": {"C1": 0.35, "N5": -1.45, "C6": 0.35, "Si10": 0.56}, "work_function_eV": {"clean": 5.02, "with_it": 4.41}, "d_band_centre_of_the_bonded_atoms_when_clean_eV": 0.0, "largest_move_of_a_slab_atom_Å": 0.09, "wavenumbers_cm-1": "34 43 52 103 179 194 197 200 263 333 390 690 977 1050 1072 1119 1163 1270 1395 1417 1422 1431 1443 1466 2889 2893 2930 2938 3006 3007", "poses_and_their_eV_above_it_on_the_structures_mesh": [["Si to 4 W", 0.0], ["N to 1 W; Si to 4 W", 0.06], ["N to 1 W; Si to 3 W", 0.16]], "structure_Å": "C1 0.00 0.00 4.32; H2 0.51 0.72 3.66; H3 -0.71 0.55 4.96; H4 0.76 -0.47 4.97; N5 -0.70 -1.00 3.53; C6 -1.41 -2.01 4.30; H7 -2.18 -1.54 4.94; H8 -0.71 -2.57 4.94; H9 -1.91 -2.71 3.63; Si10 -0.69 -0.99 1.81; W(s) -2.50 0.29 0.07; W(s) -1.65 -2.36 0.00; W(s) 0.28 0.37 0.00; W(s) 1.13 -2.28 0.07"}, "run_times": ["a search for a fragment's poses with the learned potential PET-MAD (74 atoms): 285 s on 16 vCPUs (AMD EPYC).", "relaxations with a learned potential, and not DFT (74 atoms): 23 s on one shared H100.", "rev-vdW-DF2 relaxation of a slab, 5 runs (64 to 74 atoms): 78 to 819 s each on 16 vCPUs (AMD EPYC, Intel Xeon).", "rev-vdW-DF2 single point on a slab, with a search for lower electronic states, 4 runs (64 to 74 atoms): 122 to 322 s each on 16 vCPUs (AMD EPYC, Intel Xeon).", "r²SCAN+rVV10 single point on a slab, with a search for lower electronic states, 2 runs (64 to 74 atoms): 151 to 159 s each on 16 vCPUs (AMD EPYC).", "optB88-vdW single point on a slab, with a search for lower electronic states, 2 runs (64 to 74 atoms): 45 to 80 s each on 16 vCPUs (AMD EPYC).", "RPBE single point on a slab, with a search for lower electronic states, 2 runs (64 to 74 atoms): 29 to 63 s each on 16 vCPUs (AMD EPYC, Intel Xeon).", "rev-vdW-DF2 force constants of an adsorbate by finite differences in the DFT code, 2 runs (74 atoms): 2,144 to 2,885 s each on 16 vCPUs (Intel Xeon)."]}